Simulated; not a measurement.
{"formula": "MgHg3Te4", "space_group": "P-43m", "property": "core-level binding energy in X-ray photoemission", "of": {"line": "Mg 2p3/2"}, "method": {"name": "HSE06 without the valence electrons' spin–orbit coupling, with a core electron taken out of one atom in a supercell of 32 atoms, and the valence electrons relaxed (ΔSCF)", "program": "dft", "known_error": "In our tests without moments, this calculation in HSE06 missed 25 measured lines of B to Ti by 0.45 eV on average, mostly on the low side."}, "notes": ["The hole leaves the supercell charged. The DFT code adds 0.19 eV for its periodic images, with the electrons' permittivity of 10.7 that it gives in r²SCAN.", "Counted from the valence band's top, an energy tells as much of that top as of the atom's charge, and a spectrum that is counted from the Fermi level would lie higher.", "If the valence band's top is mainly of the p states of Te, spin–orbit coupling would raise it, and the energy with it, by tenths of an eV.", "The energies are the calculation's own, with no measured line to set their scale. In the supercell, the DFT code's search for a lower state of the electrons was off. Satellites, vibrations and surfaces are left out.", "The remaining notes are on the crystal's structure and ground state.", "The ground state's two gaps alone don't show whether spin–orbit coupling has inverted the bands.", "With spin–orbit coupling a gap in r²SCAN+rVV10 is usually too narrow, unless the bands are inverted, so it needn't be nearer the real one than the gap without."], "caution": "The crystal's structure or ground state is in some doubt; see the notes after the results.", "structure": {"cell": {"a": 6.504}, "sites": [["Mg", "1a", 0, 0, 0], ["Hg", "3c", 0, 0.5, 0.5], ["Te", "4e", 0.2473, 0.2473, 0.2473]], "relaxed_in": "r²SCAN+rVV10", "starting_structure": "a calculated one, made by putting other elements into a structure from the Materials Project or the Crystallography Open Database and relaxing it with the learned potential PET-OMat"}, "values": {"binding_energy_from_the_valence_band_top_eV": 49.75, "counted_from": "the valence band's top"}, "ground_state": {"method": "r²SCAN+rVV10", "program": "dft", "energy_above_hull_meV_per_atom": 13, "magnetic_order": "none"}, "notes_on_the_results": {"notes": ["The same calculation in plain r²SCAN gives 51.35 eV. Part of that difference is the core's own, and alike in all of the element's crystals.", "The remaining notes are on the crystal's structure and ground state.", "In r²SCAN+rVV10, a gap as narrow as this crystal's is often half the real one, or less."]}, "run_times": {"this_property": ["HSE06 single point (8 atoms, 32 k-points): 21 s on 16 vCPUs (AMD EPYC).", "r²SCAN DFPT permittivity and Born charges with their ground state (8 atoms, 128 k-points, further k-points of its own for the field's response): 3.0 min on 4 vCPUs (Intel Xeon Platinum 8488C).", "pydefect, image-charge correction: 2 s on 4 vCPUs (AMD EPYC).", "HSE06 ΔSCF core-level binding energy from a ground state and a spin-polarised core-hole run (32 atoms, 2×2×2 k-mesh): 8.9 min on 32 vCPUs (AMD EPYC).", "r²SCAN+rVV10 single point (8 atoms, 32 k-points): 7 s on 4 vCPUs (AMD EPYC).", "r²SCAN single point (8 atoms, 32 k-points): 7 s on 4 vCPUs (AMD EPYC).", "r²SCAN ΔSCF core-level binding energy from a ground state and a spin-polarised core-hole run (32 atoms, 2×2×2 k-mesh): 39 s on 16 vCPUs (AMD EPYC).", "Together these used 5.2 vCPU-hours."]}}